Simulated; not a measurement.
{"formula": "PaMo5O16", "space_group": "P2", "property": "band gap", "method": {"name": "HSE06, without phonons or spin–orbit coupling", "program": "dft", "known_error": "In our one test on a magnet of a 4d or 5d metal HSE06's gap was about 2 eV wider than the measured one, and in 44 magnetic insulators of 3d metals it missed by 0.7 eV on average."}, "notes": ["Whether the gap is direct is judged in the zone of the magnetic cell, which is twice as large as the crystal's primitive cell and folds its bands.", "Spin–orbit coupling, which is left out, may narrow this gap, as it does those of UO₃'s forms by 0.4 to 1.0 eV (Wei et al., 2025).", "Without it, HSE06's gaps for four of those are 0.3 to 1.3 eV wider than the measured ones.", "An atomic sphere holds only a third to three quarters of a 4d or 5d ion's spin.", "The remaining notes are on the crystal's structure and ground state.", "Few compounds of Pa have been made, so a missing competing phase is likelier than usual.", "The gap in r²SCAN+U may be too narrow, but a U on Mo or W can also open a gap in a crystal that is really a metal.", "r²SCAN+U can choose the wrong magnetic order, or give one to a crystal that really has none.", "A U can give moments to a compound with one d electron that really has none, as it does the metal SrVO₃, and VO₂, whose ions really pair."], "caution": "Some of these results are doubtful; see the notes after them.", "values": {"band_gap_eV": 1.77, "gap_type": "indirect", "least_direct_gap_eV": 1.81, "band_gap_with_spin_orbit_eV": null, "sizes_of_the_largest_moments_within_atomic_spheres_μB": {"Mo": 0.42}}, "structure": {"cell": {"a": 7.214, "b": 4.153, "c": 9.869, "beta": 91.21}, "sites": [["Pa", "1a", 0, 0.0008, 0], ["Mo", "1c", 0.5, 0.8903, 0], ["Mo", "2e", 0.2557, 0.8992, 0.3226], ["Mo", "2e", 0.2429, 0.1004, 0.6857], ["O", "1a", 0, 0.5008, 0], ["O", "1c", 0.5, 0.4818, 0], ["O", "2e", -0.0073, -0.0004, 0.7529], ["O", "2e", 0.1903, 0.9915, 0.4954], ["O", "2e", 0.2534, 0.4892, 0.3184], ["O", "2e", 0.241, 0.5078, 0.6824], ["O", "2e", 0.2906, 0.9815, 0.1232], ["O", "2e", 0.2868, 1.0005, 0.8784], ["O", "2e", 0.5019, 0.9875, 0.3474]], "relaxed_in": "r²SCAN+U (U = 2.7 eV on Mo)", "starting_structure": "a guess, made by putting other elements into another crystal's structure, and relaxing or resizing it with learned potentials"}, "ground_state": {"method": "r²SCAN+U", "program": "dft", "energy_above_hull_meV_per_atom": 0, "band_gap_eV": 1.56, "band_gap_with_spin_orbit_eV": 1.52, "magnetic_order": "antiferromagnetic"}, "notes_on_the_results": {"notes": ["HSE06 can hold up moments and open a false gap in a compound of a 4d or 5d metal that is really a metal, as many ruthenates and molybdates are.", "HSE06 with spin–orbit coupling isn't set up here for magnets. The change that the coupling makes in r²SCAN+U would leave a gap of 1.73 eV, but what it does to this partly filled shell there needn't hold in HSE06."]}, "run_times": {"this_property": ["HSE06 single point with band energies, 2 runs (44 atoms, 15 k-points, bands at 10 k-points, spin-polarised): 17 to 19 min each on 32 vCPUs (Intel Xeon).", "PBEsol+U single point, 2 runs (44 atoms, 6 k-points, spin-polarised): 67 to 69 s each on 4 vCPUs (Intel Xeon).", "PBEsol+U search for the lowest filling of the orbitals (44 atoms, 6 k-points, spin-polarised, light settings): 8.6 min on 4 vCPUs (Intel Xeon).", "Together these used 20 vCPU-hours."]}}